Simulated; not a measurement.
{"formula": "Ca2MgIr4Ga3", "space_group": "P-4m2", "property": "optical response and colour of a metal", "method": {"name": "r²SCAN", "program": "dft", "known_error": "In our tests on 21 metals, its reflectance near 633 nm missed the measured one by 4 percentage points in the median, but by 19 to 28 in copper, TiN and AuAl₂, and in an earlier test by 38 in VN."}, "notes": ["The spectrum is that of independent particles, without local fields or spin–orbit coupling. The free electrons' damping isn't calculated, but taken as 0.1 eV. The transitions between bands are smeared by 0.1 eV, and their lifetimes, which would smooth peaks and dips, are left out.", "A reflectance is a flat surface's at normal incidence, and the colour is that of its mirror reflection in daylight. They and ε are means over polarisations. The film is free-standing and has that mean ε, and the sunlight is AM1.5G. The sphere is far smaller than the wavelength, and a value for a range is a mean over photon energy.", "The lowest plasmon is taken as the first energy at which ε₁ rises through zero with an ε₂ under 2, or under 5 if that zero is sharp. The strongest peak of energy loss can lie far higher. Over 8 eV ε₁ often grazes zero, so the plasmon can be many eV wide, and another zero could have counted. Its energy hasn't been tested against measurement."], "structure": {"cell": {"a": 4.188, "c": 10.469}, "sites": [["Ca", "2g", 0, 0.5, 0.2608], ["Mg", "1a", 0, 0, 0], ["Ir", "1c", 0.5, 0.5, 0.5], ["Ir", "1d", 0, 0, 0.5], ["Ir", "2g", 0, 0.5, 0.861], ["Ga", "1b", 0.5, 0.5, 0], ["Ga", "2g", 0, 0.5, 0.6267]], "relaxed_in": "r²SCAN", "starting_structure": "a calculated one from the Alexandria database"}, "values": {"unscreened_plasma_energy_of_free_electrons_eV": 3.42, "least_unscreened_plasma_energy_over_polarisations_eV": 2.66, "polarisation_of_plasmon_and_onset": "across c", "lowest_plasmon_eV": 14.31, "interband_onset_eV": null, "reflectance_percent": {"450 nm": 56, "550 nm": 55, "633 nm": 56, "650 nm": 56}, "permittivity_at_633_nm": {"ε1": -2.1, "ε2": 21}, "interband_ε2": {"0.5 eV": 70, "0.75 eV": 50, "1 eV": 35, "1.25 eV": 27, "1.5 eV": 24, "2 eV": 20, "3 eV": 12, "5 eV": 4.7}, "plasmonic_quality_−ε1/ε2_at_633_nm": 0.1, "colour_CIELAB": {"L*": 79, "a*": 0, "b*": 0, "C*": 0}, "sunlight_absorbed_by_an_opaque_piece_percent": 41, "daylight_through_a_10_nm_film_percent": 23, "width_of_hyperbolic_range_eV": 0.0, "absorption_of_a_small_sphere_in_water_um2_per_um3": {"400 to 700 nm": 16, "700 to 1350 nm": 5.5}, "mean_interband_ε2_from_800_to_2500_nm": 39}, "ground_state": {"method": "r²SCAN", "program": "dft", "energy_above_hull_meV_per_atom": 30, "magnetic_order": "none"}, "notes_on_the_results": {"notes": ["The free electrons' plasma energy is 3.42 eV (3.7 across c and 2.7 along c). The plasmon is given for light polarised across c, where the crystal conducts best. That polarisation's ε₁ first rises through zero at 1.32 eV, but with an ε₂ of 23 that is too damped to count as a plasmon. The lowest zero that is sharp, or has little loss, is the plasmon at 14.31 eV.", "For light polarised across c, the ε₂ of the transitions between bands is already over 1 at 0.3 eV, the lowest energy that is looked at, so no onset is given. A clear window, in which it stays under 1 just above the plasmon, is looked for only where the plasmon lies under 5 eV.", "At 633 nm, depending on the polarisation, it reflects 54% across c and 60% along c, a contrast of 6 points.", "The absorption of a small sphere of it in water has no strong, clear peak between 0.5 and 5 eV, but rises to 101 μm² per μm³ by 5 eV. The sphere's plasmon needs ε₁ near −3.5 and a small ε₂.", "From 6.13 eV to 7.56 eV, ε₁ is negative for one polarisation and positive for another, and that is the widest of several such stretches. But to count as hyperbolic it has to be larger in size than ε₂ in both, and no such range is 0.05 eV wide. Within that stretch it comes nearest at 6.94 eV, where ε is 0.80 + 4.1i across c and −0.84 + 4.2i along c."]}, "run_times": {"this_property": ["r²SCAN single point with independent-particle optics (10 atoms, 384 k-points, 192-point k-mesh for the optics, 154 bands, k·p interpolation between the k-points): 4.4 min on 4 vCPUs (Intel Xeon)."]}}